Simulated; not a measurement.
{"formula": "YTiNbO6", "space_group": "P2_1/c", "property": "spin–orbit splittings at the band edges", "method": {"name": "r²SCAN with spin–orbit coupling", "program": "dft", "known_error": "In our tests on 11 semiconductors with no atom heavier than tellurium, r²SCAN's split-off energies were typically 5% under the measured ones (in Carrier and Wei, arXiv:cond-mat/0403409), while its gaps are usually too narrow, and its spin splittings have had only one test against measurement (Sakano et al., arXiv:1205.3005)."}, "notes": ["The bands, and so the gap, were made self-consistent with spin–orbit coupling, with no atom moved.", "The crystal has an inversion, which with time reversal keeps every level twofold, so no band's spins are split.", "Coordinates of k are in the reciprocal axes of the conventional cell.", "The remaining notes are on the crystal's structure and ground state.", "In a wide-gap oxide of Ti, V, Nb, Ta, Mo or W, the gap in r²SCAN is typically 0 to 15% below the measured edge of absorption, by our tests."], "values": {"r²SCAN_gap_without_the_coupling_eV": 3.77, "r²SCAN_gap_with_the_coupling_eV": 3.77, "valence_top_at": "Γ", "conduction_bottom_at": "near k = (0, 0.33, 0)", "valence_spin_splitting_meV": 0, "valence_spin_splitting_coefficient_α_eV_Å": 0, "conduction_spin_splitting_meV": 0, "conduction_spin_splitting_coefficient_α_eV_Å": 0}, "structure": {"cell": {"a": 5.179, "b": 14.642, "c": 5.572, "beta": 90.56}, "sites": [["Y", "4e", 0.2441, 0.0002, 0.2366], ["Ti", "4e", 0.1861, 0.6643, 0.1893], ["Nb", "4e", 0.3214, 0.1692, 0.6829], ["O", "4e", 0.0362, 0.0926, 0.5567], ["O", "4e", 0.0841, 0.5868, 0.4122], ["O", "4e", 0.1428, 0.2401, 0.3606], ["O", "4e", 0.3592, 0.7577, 0.3663], ["O", "4e", 0.4169, 0.0852, 0.9092], ["O", "4e", 0.4638, 0.5924, 0.0668]], "relaxed_in": "r²SCAN", "starting_structure": "a calculated one from the Materials Project"}, "ground_state": {"method": "r²SCAN", "program": "dft", "energy_above_hull_meV_per_atom": 7, "magnetic_order": "none"}, "notes_on_the_results": {"notes": ["Without the coupling, neither edge is a threefold level that lies clear of the other bands, so no split-off energy is given."]}, "run_times": {"this_property": ["r²SCAN+SOC single point with band energies (36 atoms, 24 k-points, with a search for the band edges over many further k-points): 34 s on 16 vCPUs (AMD EPYC)."]}}